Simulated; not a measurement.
{"formula": "CaLaAgSe3", "space_group": "Cmcm", "property": "Bader charges", "method": {"name": "r²SCAN+rVV10, with Bader's analysis of the density", "program": "our DFT code", "known_error": "In our tests on over 100 crystals, our DFT code's and VASP's mean charges of an element differed by 0.01 e in the median, and by about 0.3 e at most, in perchlorates, where our DFT code's match a calculation with all the electrons."}, "notes": ["A Bader charge is not an oxidation state: in a salt it's usually smaller, and in an alloy it also counts how the atoms share the space.", "Our own script averages the atoms' charges, and gives any maximum of the density on a bond between two like atoms of a non-metal or metalloid to those atoms.", "The remaining notes are on the crystal's structure and ground state.", "r²SCAN+rVV10 puts Cu's and Ag's filled d levels too high, so such a compound's gap is typically 0.6 to 1.1 eV too narrow, and can close."], "structure": {"cell": {"a": 4.165, "b": 13.494, "c": 11.115}, "sites": [["Ag", "4c", 0, 0.4792, 0.25], ["Ca", "4c", 0, 0.7593, 0.25], ["La", "4a", 0, 0, 0], ["Se", "4c", 0, 0.101, 0.25], ["Se", "8f", 0, 0.3515, 0.0736]], "relaxed_in": "r²SCAN+rVV10", "starting_structure": "a calculated one from the Alexandria database"}, "values": {"mean_charges_e": {"Ag": 0.09, "Ca": 1.54, "La": 1.81, "Se": -1.15}, "mean_basin_volumes_Å3": {"Ag": 20.7, "Ca": 15.0, "La": 21.4, "Se": 33.1}}, "ground_state": {"method": "r²SCAN+rVV10", "program": "our DFT code", "energy_above_hull_meV_per_atom": 83, "magnetic_order": "none"}, "run_times": {"this_property": ["Our DFT code, r²SCAN+rVV10 single point with Bader charges (12 atoms, 144 k-points): 35 s on 4 vCPUs (AMD EPYC)."]}}